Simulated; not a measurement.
{"formula": "BeAs2", "space_group": "P2_1/c", "property": "Seebeck coefficient against doping and temperature", "of": {"carriers": "holes"}, "method": {"name": "Boltzmann equation at a constant relaxation time, on HSE06's bands with spin–orbit coupling, as our own script fitted them to its levels and r²SCAN's", "program": "The DFT code and BoltzTraP2 26.3.1", "known_error": "In our only tests with gaps over 1 eV in r²SCAN, on three oxides and TiCoSb, whose gaps reach 2.2 eV, it fell short of all 14 measured coefficients, typically by a third. Our checks add no k-points between the lines that a note describes, so a value can occasionally be off by several times what they show, above all where many bands cross near an edge, as in a supercell."}, "notes": ["Each mass is that of one parabolic band with as many holes and the same conductivity or Seebeck coefficient.", "While one sign of carrier conducts, the coefficient depends on how the relaxation time changes with energy, and not on its length. The second set of values has scattering in proportion to the density of states, which in doped crystals missed measurements by more, nearly always falling short, and sometimes had the wrong sign.", "The highest power factor is sought among the dopings of 10¹⁷ to 10²¹ per cm³ that give the coefficient the carriers' own sign, and leave the Fermi level within 0.5 eV of the gap.", "Doping only moves the Fermi level in the static crystal's bands, which is crude at 10²¹ per cm³. Phonon drag and polarons are left out, and whether the crystal can be so doped or so heated isn't calculated."], "caution": "Some of these results are doubtful; see the notes after them.", "values": {"net_doping_per_cm3": [1e+18, 1e+19, 1e+20, 1e+21], "seebeck_coefficient_microvolt_per_K": {"300 K": [488, 293, 115, 28], "600 K": [570, 372, 182, 55], "900 K": [620, 423, 230, 83]}, "seebeck_coefficient_with_scattering_by_density_of_states_microvolt_per_K": {"300 K": [437, 245, 88, -4], "600 K": [525, 328, 142, 0], "900 K": [570, 372, 179, 16]}, "seebeck_coefficient_by_axis_microvolt_per_K": {"best conducting": {"300 K": [488, 292, 114, 23], "600 K": [567, 369, 178, 49], "900 K": [614, 417, 224, 77]}, "second": {"300 K": [490, 295, 117, 33], "600 K": [575, 378, 188, 58], "900 K": [626, 429, 236, 80]}, "third": {"300 K": [474, 281, 124, 55], "600 K": [592, 395, 215, 103], "900 K": [669, 474, 285, 138]}}, "conductivity_over_relaxation_time_1e18_per_ohm_m_s": {"300 K": [0.079, 0.78, 7.3, 46], "600 K": [0.07, 0.7, 6.6, 44], "900 K": [0.062, 0.61, 5.9, 41]}, "conductivity_over_relaxation_time_by_axis_1e18_per_ohm_m_s": {"best conducting": {"300 K": [0.17, 1.7, 16, 90], "600 K": [0.15, 1.5, 14, 86], "900 K": [0.13, 1.3, 12, 81]}, "second": {"300 K": [0.054, 0.54, 5.1, 38], "600 K": [0.05, 0.5, 4.8, 36], "900 K": [0.045, 0.45, 4.4, 33]}, "third": {"300 K": [0.0085, 0.082, 0.71, 9.3], "600 K": [0.0077, 0.077, 0.76, 9.6], "900 K": [0.008, 0.08, 0.81, 9.7]}}, "undoped_seebeck_coefficient_microvolt_per_K": {"600 K": 73, "900 K": 22}, "undoped_seebeck_coefficient_with_scattering_by_density_of_states_microvolt_per_K": {"600 K": 498, "900 K": 278}, "undoped_seebeck_coefficient_by_axis_microvolt_per_K": {"best conducting": {"600 K": 20, "900 K": -30}, "second": {"600 K": 442, "900 K": 332}, "third": {"600 K": -458, "900 K": -287}}, "undoped_conductivity_over_relaxation_time_1e18_per_ohm_m_s": {"600 K": 1.8e-05, "900 K": 0.0027}, "undoped_conductivity_over_relaxation_time_by_axis_1e18_per_ohm_m_s": {"best conducting": {"600 K": 4e-05, "900 K": 0.0061}, "second": {"600 K": 1e-05, "900 K": 0.0015}, "third": {"600 K": 3e-06, "900 K": 0.00051}}, "undoped_carriers_of_each_sign_per_cm3": {"600 K": 140000000000000.0, "900 K": 2.3e+16}, "fermi_level_below_the_valence_band_top_eV": {"300 K": [-0.08, -0.02, 0.07, 0.33], "600 K": [-0.22, -0.1, 0.04, 0.32], "900 K": [-0.38, -0.2, -0.01, 0.3]}, "conductivity_mass_in_electron_masses": {"300 K": [0.36, 0.36, 0.39, 0.62], "600 K": [0.4, 0.4, 0.43, 0.64], "900 K": [0.46, 0.46, 0.48, 0.68]}, "seebeck_mass_in_electron_masses": {"300 K": [0.96, 0.96, 0.92, 0.93], "600 K": [0.9, 0.9, 0.88, 0.94], "900 K": [0.89, 0.89, 0.89, 0.96]}, "highest_power_factor_over_relaxation_time_1e10_W_per_m_K2_s": {"300 K": 10, "600 K": 22, "900 K": 35}, "doping_at_that_power_factor_per_cm3": {"300 K": 6e+19, "600 K": 1e+20, "900 K": 3e+20}, "seebeck_coefficient_at_that_power_factor_microvolt_per_K": {"300 K": 153, "600 K": 161, "900 K": 160}, "gap_of_these_bands_eV": 1.4}, "structure": {"cell": {"a": 8.656, "b": 7.284, "c": 7.528, "beta": 102.58}, "sites": [["Be", "4e", 0.0925, 0.2488, 0.3983], ["Be", "4e", 0.3852, 0.5955, 0.7214], ["As", "4e", 0.0465, 0.7472, 0.3865], ["As", "4e", 0.241, 0.5046, 0.4462], ["As", "4e", 0.2394, 0.5073, 0.9234], ["As", "4e", 0.3983, 0.5861, 0.224]], "relaxed_in": "r²SCAN", "starting_structure": "a guess, made by putting other elements into another crystal's structure, and relaxing or resizing it with learned potentials"}, "ground_state": {"method": "r²SCAN", "program": "dft", "energy_above_hull_meV_per_atom": 0, "magnetic_order": "none"}, "notes_on_the_results": {"notes": ["The bands are r²SCAN's, corrected by a fit to HSE06's own levels at 36 k-points. Near the edges the fit misses a point that is left out of it by about 7 meV, on average.", "The bands have a gap of 1.40 eV, against a gap of 1.00 eV in r²SCAN with spin–orbit coupling.", "Within 0.3 eV of their top, the valence bands have maxima at a point near k = (0, 0.4, 0) (2 valleys) and at Γ (one valley, 0.28 eV lower). Here k is in the reciprocal axes of the conventional cell. Valleys with a barrier of under 15 meV between them count as one. Where two bands cross, the interpolation can make the crossing look like a valley.", "The sums count the calculated bands' states within 1.2 eV of the band edges, with BoltzTraP2's limit on the Fermi function's argument (fd._FD_XMAX) set to 60. For the second set, our script finds the mean squared velocity at each energy in bins of 0.005 meV, on up to eight randomly shifted k-meshes.", "BoltzTraP2 interpolated the bands from 1,000 k-points that symmetry leaves distinct, and misses further points near the edges by about 1 meV. The crystal's lattice planes lie up to 8.4 Å apart, so each k-point near a band edge was put on a line of 12 across the zone, at right angles to those planes. As a check, the sums were repeated with lines of half as many, and with a Fourier series that is smoother from one line to the next, each time with other random shifts. That changes the given tables of Seebeck coefficients and conductivities by 2% or less, with a coefficient's size taken as at least 86 μV/K and at most 500.", "The undoped values hang on the gap, and the coefficient above all on the assumption that electrons and holes have the same relaxation time. At 600 and 900 K they hold only for a perfect crystal, since a real one's defects can outnumber so few carriers. At 300 K so few carriers cross the gap that they aren't given.", "The values without an axis are for grains of all orientations side by side. In so low a symmetry the axes are the conductivity's principal ones, which are found anew at each doping and temperature. It can conduct under 5% as well along the third as it does at best, so the coefficient there is of little use, and a few carriers of the other sign can set it.", "The remaining notes are on the crystal's structure and ground state.", "At its size, the gap in r²SCAN is typically 20 to 40% too narrow, by our tests, and can be under half the real one."]}, "run_times": {"this_property": ["r²SCAN+SOC single point with band energies, 13 runs (24 atoms, 24 k-points): from 23 s (bands at 21 k-points) to 2.0 min (bands at 53 k-points) on 16 vCPUs, summing to 12 min.", "Gaussian-process model of a hybrid's correction to the bands, 3 runs: 2 s each on 4 vCPUs (AMD EPYC), summing to 6 s.", "HSE06+SOC single point with band energies, 5 runs (24 atoms, 12 k-points, bands at 6 k-points, light settings): 82 s to 4.5 min each on 32 vCPUs, summing to 15 min.", "r²SCAN+SOC single point with band energies, 10 runs (24 atoms, 24 k-points): from 1.8 min to 4.9 min (both of those: bands at 56 k-points) on 16 vCPUs (Intel Xeon), summing to 31 min.", "BoltzTraP2, band interpolation and Boltzmann transport, 3 runs (24 atoms, 12 bands): from 26 s (1,000 irreducible k-points) to 45 s (747 irreducible k-points) on 4 vCPUs (AMD EPYC), summing to 1.8 min.", "BoltzTraP2, band interpolation and search for valleys (24 atoms, 12 bands, 443 irreducible k-points): 14 s on 4 vCPUs (AMD EPYC).", "Together these used 19 vCPU-hours."]}}